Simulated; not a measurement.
{"formula": "Cs2SnI5Cl", "space_group": "I4mm", "property": "Mössbauer parameters", "of": {"nucleus": "119Sn"}, "method": {"name": "r²SCAN+rVV10", "program": "dft", "known_error": "In our tests its isomer shifts missed 27 measured ones by 0.12 mm/s on average, and its splittings were typically a quarter off, and too large for tin(II)."}, "notes": ["The parameters are for atoms at rest. Velocities are for the γ ray of 23.87 keV. The splitting has the sign of eQVzz, for the excited level's tabulated quadrupole moment Q of −132 mb (Stone, IAEA, INDC(NDS)-0833, 2021).", "The isomer shift is against CaSnO₃ or SnO₂, from the density at the nucleus by a straight line that is fitted to the measured shifts of 27 sites. How well it ranks similar crystals hasn't been tested.", "Spin–orbit coupling is left out, which can move the gradients at and beside Sn and I. In our tests it moved some heavy elements' by next to nothing, and Bi's in Bi₂Se₃ by over half."], "caution": "The crystal's structure or ground state is in some doubt; see the notes after the results.", "values": {"sites": {"Sn": {"isomer_shift_mm_per_s": 1.33, "quadrupole_splitting_mm_per_s": -0.01, "Vzz_1e21_V_per_m2": 0.122, "asymmetry": 0, "Vzz_axis": "along c (towards a neighbouring Cl)"}}}, "structure": {"cell": {"a": 8.158, "c": 11.337}, "sites": [["Cs", "4b", 0, 0.5, 0], ["Sn", "2a", 0, 0, 0.2473], ["I", "2a", 0, 0, 0.5006], ["I", "8c", 0.2484, 0.2484, 0.2487], ["Cl", "2a", 0, 0, 0.0289]], "relaxed_in": "r²SCAN+rVV10", "starting_structure": "a calculated one from the Alexandria database"}, "ground_state": {"method": "r²SCAN+rVV10", "program": "dft", "energy_above_hull_meV_per_atom": 16, "magnetic_order": "none"}, "notes_on_the_results": {"notes": ["By Löwdin's projections, Sn's valence shell holds 1.27 s and 2.05 p electrons, of which the p orbital along the axis of Vzz holds 0.65 electrons, and the two across it 0.70 each on average. These counts move charge from anions to cations, so they compare only between sites with like neighbours, and to about 0.03 electron. In our tests an imbalance of under 0.2 electron followed the gradient poorly. In a few test crystals an s electron was worth about +3.6 mm/s of shift, and a p electron −0.4.", "The remaining notes are on the crystal's structure and ground state.", "In r²SCAN+rVV10, a gap as narrow as this crystal's is often half the real one, or less."]}, "run_times": {"this_property": ["r²SCAN+rVV10 single point with electric field gradients (9 atoms, 5×5×5 k-mesh): 44 s on 4 vCPUs (Intel Xeon).", "r²SCAN+rVV10 single point (9 atoms, 5×5×5 k-mesh): 54 s on 4 vCPUs (Intel Xeon).", "Together these used 6.5 vCPU-minutes."]}}